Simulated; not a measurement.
{"formula": "RbMgVO4", "space_group": "F-43m", "property": "effective masses", "method": {"name": "r²SCAN without spin–orbit coupling or phonons, as the bare bands' conductivity masses, averaged over each edge's carriers at 300 K", "program": "The DFT code and BoltzTraP2 26.3.1"}, "notes": ["The distance to the next band is the least at one k-point, among the states within 0.1 eV of the edge.", "The remaining notes are on the crystal's structure and ground state.", "In a chromate or an alkali metal's vanadate, the gap in r²SCAN can be too wide, as four were by 15 to 23% in our tests."], "caution": "Some of these results are doubtful; see the notes after them.", "values": {"electron_mass_mₑ": 3.3, "electron_density_of_states_mass_mₑ": 6.2, "effective_density_of_conduction_states_at_300_K_per_cm3": 3.9e+20, "conduction_bottom_at": "X", "distance_to_the_next_conduction_band_eV": 0.27, "hole_mass_mₑ": 2.8, "hole_density_of_states_mass_mₑ": 13, "effective_density_of_valence_states_at_300_K_per_cm3": 1.2e+21, "valence_top_at": "L", "distance_to_the_next_valence_band_eV": 0.0}, "structure": {"cell": {"a": 8.326}, "sites": [["Rb", "4a", 0, 0, 0], ["Mg", "4c", 0.25, 0.25, 0.25], ["V", "4b", 0.5, 0.5, 0.5], ["O", "16e", 0.382, 0.382, 0.382]], "relaxed_in": "r²SCAN", "starting_structure": "a calculated one from the Alexandria database"}, "ground_state": {"method": "r²SCAN", "program": "dft", "energy_above_hull_meV_per_atom": 52, "magnetic_order": "none"}, "notes_on_the_results": {"on_the_method": {"known_error": "We have no test on bands as narrow as its electrons', whose masses depend strongly on the functional, and whose real carriers often hop as small polarons, while in our tests the holes' masses of nine semiconductors were 13% off HSE06's."}}, "run_times": {"this_property": ["r²SCAN single point with band energies, 4 runs (7 atoms, 4×4×4 k-mesh): from 7 s (bands at 1 k-point) to 17 s (bands at 136 k-points) on 4 vCPUs (Intel Xeon), summing to 46 s.", "r²SCAN single point with band energies, 2 runs (7 atoms, 4×4×4 k-mesh, bands at 320 k-points): 10 to 13 s each on 16 vCPUs (Intel Xeon).", "BoltzTraP2, band interpolation and Boltzmann transport (7 atoms, 5 bands, 240 irreducible k-points): 7 s on 4 vCPUs (Intel Xeon).", "Together these used 9.7 vCPU-minutes."]}}